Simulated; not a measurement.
{"material": "amorphous SiO₂/largely crystalline HfO₂ with an oxide layer of 50% Ba and 50% Po", "family": "dipole layers between amorphous silica and largely crystalline hafnia", "design": {"dopant": "Ba", "codopant": "Po", "share": 50}, "added_cations_1e14_per_cm2": {"Ba": 3.63, "Po": 3.63}, "method": "Learned potentials made this structure. NEP89 quenched the two films, and PET-MAD relaxed them, and then, with every mass set to 25 u, melted the middle of the stack at 5000 K, held it at 3200 K for 4.5 ps, cooled it to 1400 K in 9 ps and then to 100 K, and relaxed it. r²SCAN at 500 eV (PAW, Γ point, dipole correction) then relaxed it for up to 12 steps, towards 0.12 eV/Å. Atoms tagged 0 stayed where the potentials put them, and those tagged 2 moved as one body. The undoped stacks' and crystalline oxides' values were calculated beforehand in the DFT code, with the same PAW files. A threshold shift is the vacuum step of a blank, which is the same stack with a layer of HfO₂, less this stack's.", "check_against_measurements": "This method missed its check: for six elements, differences between mean shifts were 0.32 V off, where 0.25 was allowed and predicting no change gives 0.44. That supports a large change's direction, and not its size. The other quantities are unchecked. No measured shift was compared for Ba. No measured shift was compared for Po.", "limits": "There is no silicon channel, gate metal or fixed charge, and the layer was put at the interface by hand. The potentials have no explicit long-range electrostatics. PET-MAD's energies favour large dipoles more than r²SCAN's do, so it probably exaggerates differences between layers. The slab's free faces can set its gap. The melt's height is fixed by an assumed volume for each oxide, which the added thickness mostly repeats.", "note": "This is one small glass. Its step scatters from glass to glass by 0.6 to 1.2 V, depending on the layer, so only the mean of many is a prediction. A state's shares are as the DFT code divides it among the atoms, and another division would give other shares.", "zero_of_the_shifts": "The blank only adds HfO₂ to HfO₂, which should shift nothing, yet its vacuum step lies 0.26 ± 0.05 V from that of the stack with no layer, for an unknown cause. So the zero of these shifts is unsure by about that much, and those from the blank were mostly more negative than the measured ones.", "threshold_shift_of_all_cells_V": {"mean": -1.152, "standard_error": 0.073, "cells": 127, "mean_from_the_stack_with_no_layer": -0.888}, "r2SCAN": {"vacuum_step_hafnia_less_silica_eV": -0.1, "slab_gap_eV": 2.874, "highest_filled_state_shares": {"Si": 0.0, "O": 0.95, "Hf": 0.05, "Po": 0.0, "Ba": 0.0}, "lowest_empty_state_shares": {"Si": 0.04, "O": 0.45, "Hf": 0.0, "Po": 0.51, "Ba": 0.0}, "threshold_shift_V": -1.527, "largest_force_left_eV_per_angstrom": 0.187, "dopants": {"Ba": {"effective_coordination_number": 5.81, "oxygen_bond_angstrom": 2.703, "share_of_its_oxygens_on_Si": 0.52, "share_of_its_oxygens_on_Hf": 0.57}, "Po": {"effective_coordination_number": 3.57, "oxygen_bond_angstrom": 2.065, "share_of_its_oxygens_on_Si": 0.6, "share_of_its_oxygens_on_Hf": 0.27}}, "Si_O_Si_bridges": 40, "oxygens_on_one_Si": 16, "O_O_bonds": 0}, "structure_from_the_learned_potentials": {"cell_angstrom": [10.5, 10.5, 30.0], "elements": "Si Si O O Si O O Si O Si Si Si O O O O Si Si O O O O Si O O O O O Si O Si O O O O O Si O Si O Si O O O O O O O O O Si O Si Si Si Si O Si O O O O O Si Si O O O O O O Si O O O O O O Hf O O O O O Hf O O Hf O Hf O O Hf O O O Hf Hf O Hf Hf O O Hf O O O O Hf Hf O Hf Hf Hf O O O O Hf O O O O O O O Hf O Hf Hf O O Hf O O O O Hf Hf Hf O Hf O O O O O O O Po Ba O O O O O Po Ba Po Po Ba Ba O O", "tags": "10011110111001011101001010100101101010011100011111101000111000010011101011221221211222222111112112122221121222212121111222111111212221212121112211111111111111111111", "positions_angstrom": [[0.273, 2.623, 16.413], [10.06, 7.42, 6.486], [2.42, 7.739, 7.624], [3.54, 7.97, 9.933], [2.927, 9.227, 17.488], [0.876, 5.663, 11.118], [6.648, 3.894, 10.698], [6.4, 3.985, 7.032], [4.678, 4.46, 16.427], [5.437, 6.606, 13.288], [8.256, 0.358, 12.573], [7.18, 6.887, 6.179], [9.618, 8.591, 7.538], [8.163, 1.197, 13.918], [2.889, 2.609, 8.548], [3.917, 9.387, 16.212], [0.026, 4.291, 10.851], [7.895, 3.696, 9.669], [6.654, 5.325, 6.09], [10.347, 3.532, 12.293], [2.307, 5.9, 5.828], [6.117, 7.909, 5.449], [5.458, 4.969, 10.925], [0.992, 3.598, 7.022], [4.177, 4.264, 10.197], [8.722, 7.001, 5.62], [7.037, 6.896, 13.35], [6.251, 1.048, 8.596], [8.091, 9.01, 7.902], [8.713, 4.059, 14.486], [3.432, 8.661, 8.474], [0.74, 3.4, 9.723], [9.189, 2.08, 16.477], [0.709, 1.144, 8.47], [9.07, 4.626, 10.254], [4.889, 4.062, 7.602], [8.311, 7.905, 13.494], [2.571, 5.163, 8.303], [4.986, 8.916, 6.074], [0.502, 9.416, 9.983], [1.491, 0.058, 9.35], [5.626, 9.316, 10.559], [0.806, 8.001, 5.582], [0.138, 6.085, 7.247], [6.625, 2.439, 6.451], [4.638, 7.69, 12.344], [8.353, 2.135, 9.526], [0.546, 2.829, 14.778], [9.76, 0.348, 11.927], [9.483, 7.325, 12.473], [4.983, 7.898, 10.736], [2.778, 10.134, 8.467], [0.616, 10.085, 11.51], [1.266, 2.675, 8.357], [3.678, 4.028, 8.668], [6.469, 0.862, 6.971], [5.71, 6.465, 10.319], [10.234, 3.909, 13.871], [5.029, 0.656, 14.457], [7.447, 4.266, 8.231], [7.717, 10.283, 6.915], [4.834, 8.659, 7.68], [3.55, 8.438, 5.387], [7.464, 0.751, 9.706], [1.484, 5.181, 7.077], [7.299, 7.582, 7.665], [5.23, 5.149, 12.536], [8.098, 9.794, 9.343], [7.786, 9.329, 12.903], [5.354, 0.035, 6.046], [1.833, 0.624, 10.909], [2.321, 7.546, 6.009], [0.013, 6.111, 18.808], [7.812, 2.458, 19.052], [3.611, 4.285, 24.562], [6.056, 7.779, 24.609], [7.751, 0.711, 20.93], [6.376, 6.027, 22.797], [7.493, 0.779, 23.077], [7.325, 4.14, 17.061], [3.655, 6.024, 22.601], [0.396, 9.586, 19.069], [2.481, 7.791, 20.941], [8.91, 9.527, 22.6], [7.493, 4.278, 23.083], [8.864, 7.78, 24.558], [3.61, 0.78, 24.552], [2.244, 7.776, 23.079], [6.051, 0.775, 24.602], [1.172, 4.295, 19.185], [5.046, 0.8, 20.687], [1.202, 9.126, 12.636], [9.265, 9.532, 20.501], [5.07, 4.277, 20.608], [8.857, 0.781, 24.554], [1.541, 8.482, 17.095], [1.301, 7.647, 19.225], [10.158, 6.027, 24.186], [2.968, 0.108, 18.352], [2.244, 4.278, 23.083], [4.909, 9.525, 24.181], [6.375, 2.529, 22.795], [1.13, 9.528, 22.799], [6.608, 4.19, 19.107], [10.282, 0.806, 20.783], [6.055, 4.274, 24.613], [0.663, 4.04, 17.086], [8.903, 2.532, 22.601], [4.907, 6.026, 24.189], [2.241, 0.779, 23.082], [3.654, 2.535, 22.603], [9.142, 6.069, 20.489], [7.496, 7.777, 23.083], [3.949, 2.569, 20.466], [1.125, 6.027, 22.792], [3.361, 8.259, 18.729], [4.778, 6.788, 14.718], [7.781, 7.796, 20.924], [9.155, 2.536, 20.527], [8.862, 4.285, 24.559], [3.657, 9.525, 22.597], [1.124, 2.528, 22.792], [2.516, 0.732, 20.896], [5.087, 7.719, 20.712], [2.51, 4.295, 20.965], [2.572, 2.701, 18.98], [1.265, 0.971, 19.275], [6.2, 7.604, 17.055], [10.156, 9.527, 24.188], [3.897, 5.986, 20.465], [0.806, 7.775, 24.609], [0.8, 0.779, 24.61], [4.906, 2.528, 24.188], [0.025, 2.532, 19.036], [0.804, 4.275, 24.609], [10.315, 7.755, 20.699], [3.613, 7.778, 24.551], [3.988, 9.493, 20.416], [10.155, 2.528, 24.186], [6.534, 7.78, 19.216], [8.058, 9.469, 18.862], [6.545, 0.787, 19.246], [6.38, 9.526, 22.789], [8.903, 6.029, 22.6], [7.221, 0.84, 11.346], [10.274, 4.354, 20.686], [7.738, 4.283, 20.887], [0.345, 5.41, 14.122], [5.323, 2.482, 18.812], [7.475, 2.719, 15.574], [3.722, 2.15, 16.608], [7.814, 6.051, 18.96], [5.284, 5.965, 18.812], [5.512, 9.548, 19.006], [1.082, 1.322, 16.93], [6.55, 0.648, 16.892], [5.866, 9.701, 15.576], [4.52, 0.552, 11.911], [0.937, 6.914, 12.75], [4.447, 6.372, 16.798], [9.093, 5.948, 16.566], [9.703, 9.902, 16.615], [2.525, 5.871, 18.945], [8.84, 8.06, 14.988]]}, "structure_after_r2SCAN": {"cell_angstrom": [10.5, 10.5, 30.0], "elements": "Si Si O O Si O O Si O Si Si Si O O O O Si Si O O O O Si O O O O O Si O Si O O O O O Si O Si O Si O O O O O O O O O Si O Si Si Si Si O Si O O O O O Si Si O O O O O O Si O O O O O O Hf O O O O O Hf O O Hf O Hf O O Hf O O O Hf Hf O Hf Hf O O Hf O O O O Hf Hf O Hf Hf Hf O O O O Hf O O O O O O O Hf O Hf Hf O O Hf O O O O Hf Hf Hf O Hf O O O O O O O Po Ba O O O O O Po Ba Po Po Ba Ba O O", "tags": "10011110111001011101001010100101101010011100011111101000111000010011101011221221211222222111112112122221121222212121111222111111212221212121112211111111111111111111", "positions_angstrom": [[0.124, 2.29, 16.261], [10.06, 7.42, 6.486], [2.42, 7.739, 7.624], [3.55, 7.957, 9.924], [2.768, 8.922, 17.274], [0.944, 5.534, 11.223], [6.66, 3.892, 10.704], [6.4, 3.985, 7.032], [4.526, 4.206, 16.07], [5.327, 6.547, 13.241], [8.177, 0.049, 12.515], [7.18, 6.887, 6.179], [9.618, 8.591, 7.538], [8.028, 0.682, 13.962], [2.889, 2.609, 8.548], [3.775, 9.168, 16.021], [0.02, 4.238, 10.847], [7.9, 3.691, 9.671], [6.654, 5.325, 6.09], [10.263, 3.36, 12.193], [2.307, 5.9, 5.828], [6.117, 7.909, 5.449], [5.448, 4.947, 10.886], [0.992, 3.598, 7.022], [4.175, 4.228, 10.182], [8.722, 7.001, 5.62], [6.936, 6.678, 13.464], [6.251, 1.048, 8.596], [8.091, 9.01, 7.902], [8.532, 3.7, 14.308], [3.432, 8.661, 8.474], [0.756, 3.388, 9.71], [9.033, 1.792, 16.352], [0.709, 1.144, 8.47], [9.093, 4.626, 10.204], [4.889, 4.062, 7.602], [8.26, 7.616, 13.321], [2.571, 5.163, 8.303], [4.986, 8.916, 6.074], [0.454, 9.329, 9.846], [1.448, 0.01, 9.318], [5.668, 9.28, 10.356], [0.806, 8.001, 5.582], [0.138, 6.085, 7.247], [6.625, 2.439, 6.451], [4.772, 7.742, 12.262], [8.329, 2.118, 9.57], [0.374, 2.472, 14.615], [9.697, 0.117, 11.902], [9.346, 6.919, 12.288], [5.041, 7.875, 10.642], [2.778, 10.134, 8.467], [0.539, 9.873, 11.416], [1.266, 2.675, 8.357], [3.678, 4.028, 8.668], [6.469, 0.862, 6.971], [5.722, 6.42, 10.24], [10.082, 3.619, 13.786], [4.912, 0.416, 14.274], [7.447, 4.266, 8.231], [7.717, 10.283, 6.915], [4.834, 8.659, 7.68], [3.55, 8.438, 5.387], [7.445, 0.725, 9.717], [1.484, 5.181, 7.077], [7.299, 7.582, 7.665], [5.102, 5.127, 12.455], [8.127, 9.797, 9.332], [7.724, 8.986, 12.632], [5.354, 0.035, 6.046], [1.75, 0.473, 10.912], [2.321, 7.546, 6.009], [-0.142, 5.78, 18.583], [7.643, 2.134, 18.843], [3.46, 3.944, 24.336], [5.905, 7.438, 24.383], [7.607, 0.355, 20.69], [6.225, 5.686, 22.571], [7.342, 0.438, 22.851], [7.149, 3.831, 16.874], [3.504, 5.683, 22.375], [0.238, 9.25, 18.845], [2.338, 7.453, 20.694], [8.759, 9.186, 22.374], [7.343, 3.937, 22.857], [8.713, 7.438, 24.332], [3.459, 0.439, 24.326], [2.094, 7.435, 22.853], [5.9, 0.433, 24.376], [1.023, 3.967, 18.987], [4.896, 0.47, 20.466], [1.1, 8.818, 12.46], [9.115, 9.193, 20.284], [4.918, 3.948, 20.409], [8.707, 0.44, 24.328], [1.401, 8.166, 16.844], [1.147, 7.315, 18.993], [10.007, 5.686, 23.96], [2.81, -0.219, 18.165], [2.094, 3.937, 22.857], [4.758, 9.184, 23.955], [6.224, 2.188, 22.569], [0.979, 9.186, 22.573], [6.45, 3.871, 18.933], [10.131, 0.47, 20.566], [5.904, 3.933, 24.387], [0.555, 3.711, 16.885], [8.752, 2.191, 22.375], [4.756, 5.684, 23.963], [2.09, 0.438, 22.855], [3.503, 2.194, 22.376], [8.998, 5.737, 20.277], [7.345, 7.436, 22.856], [3.792, 2.237, 20.258], [0.975, 5.685, 22.566], [3.22, 7.924, 18.48], [4.491, 6.721, 14.567], [7.64, 7.469, 20.692], [8.999, 2.2, 20.31], [8.711, 3.944, 24.333], [3.507, 9.184, 22.37], [0.974, 2.186, 22.566], [2.37, 0.398, 20.675], [4.941, 7.391, 20.475], [2.36, 3.964, 20.73], [2.411, 2.362, 18.771], [1.104, 0.637, 19.077], [6.085, 7.248, 16.826], [10.006, 9.185, 23.962], [3.742, 5.66, 20.252], [0.655, 7.434, 24.383], [0.65, 0.438, 24.384], [4.756, 2.186, 23.962], [-0.136, 2.206, 18.816], [0.654, 3.934, 24.383], [10.178, 7.417, 20.475], [3.463, 7.437, 24.325], [3.839, 9.164, 20.195], [10.005, 2.187, 23.96], [6.398, 7.464, 18.999], [7.915, 9.108, 18.622], [6.378, 0.467, 19.036], [6.23, 9.185, 22.563], [8.753, 5.688, 22.374], [7.185, 0.73, 11.351], [10.122, 4.022, 20.472], [7.595, 3.952, 20.672], [0.177, 5.099, 14.143], [5.148, 2.169, 18.595], [7.328, 2.408, 15.465], [3.553, 1.884, 16.44], [7.658, 5.715, 18.754], [5.122, 5.626, 18.594], [5.36, 9.221, 18.766], [0.936, 0.981, 16.743], [6.38, 0.39, 16.714], [5.696, 9.481, 15.412], [4.418, 0.398, 11.799], [0.751, 6.691, 12.889], [4.312, 6.069, 16.618], [8.89, 5.674, 16.384], [9.536, 9.624, 16.436], [2.383, 5.535, 18.708], [9.007, 7.795, 14.722]]}, "run_times": ["melt and quench of 2 cells with the learned potential PET-MAD, 64 runs (164 atoms): 2,503 to 6,316 s each on 4 vCPUs (AMD EPYC, Intel Xeon).", "r²SCAN relaxation, 127 runs (164 atoms): 469 to 2,619 s each on 16 vCPUs (AMD EPYC, Intel Xeon).", "HSE06 single point, 4 runs (164 atoms): 750 to 1,124 s each on 16 vCPUs (AMD EPYC, Intel Xeon)."]}